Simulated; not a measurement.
{"formula": "MgNiO2", "space_group": "R-3m", "property": "altermagnetism and spin splitting", "method": {"name": "r²SCAN+U (U = 2.4 eV on Ni)", "program": "dft", "known_error": "Its classing of a given order agreed with a second analysis for all 137 antiferromagnets in our tests, so it is as sure as the calculated order and structure."}, "notes": ["The remaining notes are on the crystal's structure and ground state.", "In our tests on oxides of divalent Mn or Ni, the gap in r²SCAN with a U was mostly too narrow, by up to 1.8 eV.", "r²SCAN+U can choose the wrong magnetic order, or give one to a crystal that really has none."], "structure": {"cell": {"a": 2.976, "c": 14.412}, "sites": [["Mg", "3a", 0, 0, 0], ["Ni", "3b", 0, 0, 0.5], ["O", "6c", 0, 0, 0.251]], "relaxed_in": "r²SCAN+U (U = 2.4 eV on Ni)", "starting_structure": "a calculated one from the Open Quantum Materials Database"}, "values": {"is_altermagnet": false, "largest_spin_moment_within_a_sphere_μB": 1.69}, "ground_state": {"method": "r²SCAN+U", "program": "dft", "energy_above_hull_meV_per_atom": 10, "magnetic_order": "antiferromagnetic"}, "notes_on_the_results": {"notes": ["In the calculated order, spins are parallel out to 2.98 Å, and opposed in all of the Ni–Ni pairs at 5.10 Å and in none at 5.16 Å. The real crystal's pattern can be another.", "It isn't an altermagnet, since a translation takes one spin's atoms to the other's, which makes the two spins' bands the same at every k-point. None of the orders that were searched is one."]}}